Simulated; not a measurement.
{"formula": "Cs2K2Cd3O5", "space_group": "P-1", "property": "refractive index and optical absorption", "method": {"name": "r²SCAN by independent particles, moved to HSE06's gap, without excitons, local fields, phonons or spin–orbit coupling", "program": "dft", "known_error": "In our tests on 54 crystals with direct gaps over 1.2 eV, it missed the refractive index measured below the gap by 3% on average, while Abbe numbers were about a quarter too high, and absorption near the edge was often only half the measured."}, "notes": ["The onsets share the error of HSE06's gap. In our tests on 31 oxides and halides of Zn, Cd, Ga, In, Ge, Sn or Sb, HSE06's gap was nearly always narrower than the measured one, by 0.55 eV on average.", "The remaining notes are on the crystal's structure and ground state.", "The gap of an oxide of Zn, Cd, In or tetravalent Sn in r²SCAN is often half the real one."], "structure": {"cell": {"a": 6.581, "b": 9.202, "c": 9.448, "alpha": 65.91, "beta": 73.74, "gamma": 71.68}, "sites": [["Cs", "2i", 0.0523, 0.0799, 0.1504], ["Cs", "2i", 0.3922, 0.2099, 0.7483], ["K", "2i", 0.0547, 0.4498, 0.1957], ["K", "2i", 0.2426, 0.0696, 0.4783], ["Cd", "2i", 0.123, 0.642, 0.4077], ["Cd", "2i", 0.4026, 0.6829, 0.9955], ["Cd", "2i", 0.4341, 0.6682, 0.6713], ["O", "2i", 0.1121, 0.7532, 0.1554], ["O", "2i", 0.1824, 0.7796, 0.5236], ["O", "2i", 0.2315, 0.3775, 0.4607], ["O", "2i", 0.3184, 0.4982, 0.907], ["O", "2i", 0.4332, 0.8657, 0.7589]], "relaxed_in": "r²SCAN", "starting_structure": "a calculated one from the Materials Project"}, "values": {"refractive_index_at_long_wavelengths": 1.91, "electronic_permittivity": 3.66, "refractive_index_at_589_nm": 2.01, "refractive_index_at_589_nm_by_polarisation": {"at 19° from b": 1.97, "at 43° from a": 2.02, "at 30° from c": 2.04}, "birefringence_at_long_wavelengths": 0.046, "birefringence_at_589_nm": 0.069, "abbe_number": null, "onset_of_direct_absorption_at_1_per_μm_eV": 2.64, "onset_above_band_gap_eV": 0.05, "onset_of_direct_absorption_at_10_per_μm_eV": 3.32, "direct_absorption_at_589_nm_per_μm": 0, "efficiency_of_an_ideal_solar_cell_0.5_μm_thick_by_direct_absorption_percent": 9.7}, "ground_state": {"method": "r²SCAN", "program": "dft", "energy_above_hull_meV_per_atom": 0, "magnetic_order": "none"}, "notes_on_the_results": {"notes": ["Every transition is moved up by 0.85 eV, which makes the least direct gap 2.60 eV, as in HSE06. That is also its band gap.", "The transition across r²SCAN's least direct gap, at Γ, is allowed: its Kane energy 2|p|²/m is 1.01 eV, as a mean over polarisations. Another strong transition lies only 0.12 eV higher, and isn't counted.", "Some polarisation reaches 1 per μm at 2.60 eV, and at 2.75 eV all of them do, a spread of 0.15 eV. The first polarisation lies at 46° from c and the last at 10° from b, 89° apart.", "Up to 10 eV, the mean ε₂, smoothed by 0.1 eV, has peaks of 1.5 at 3.6 eV and 2.6 at 8.0 eV.", "The mean index rises by 0.1387 from 656 to 486 nm, for an Abbe number of 7.3, which doesn't count, since the crystal absorbs at or near those wavelengths.", "Sunlight (AM1.5G) offers 5.1 mA/cm² above the band gap of 2.60 eV, of which a film 500 nm thick on a mirror, with no reflection at its front, absorbs 4.6. With only the radiative loss of a perfect absorber with that gap, a film's efficiency would be 9.7%."]}, "run_times": {"this_property": ["HSE06 single point with band energies (24 atoms, 24 k-points, bands at 4 k-points): 40 s on 32 vCPUs (AMD EPYC).", "r²SCAN single point with independent-particle optics, 2 runs (24 atoms, 45 k-points): 21 s (1 k-point for the optics, 39 empty bands) and 7.5 min (94 empty bands, k·p interpolation between the k-points) on 16 vCPUs (AMD EPYC).", "Together these used 2.4 vCPU-hours."]}}